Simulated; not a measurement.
{"formula": "MnFe2PtN", "space_group": "P4/mmm", "property": "electric field gradients and quadrupole couplings", "method": {"name": "r²SCAN", "program": "dft", "known_error": "In our tests on 74 crystals, none a known magnet or with a U, 83 quadrupole couplings lay typically 10% from the measured ones, but small ones can be far off, and in four salts with nearly degenerate d orbitals Fe's Mössbauer splittings were mostly 1.6 to 3 times too large."}, "notes": ["The gradients are for atoms at rest. Vzz is the tensor's principal value of largest size. A coupling is the size of eQVzz/h, for the isotope's tabulated quadrupole moment Q (Stone, IAEA, INDC(NDS)-0833, 2021).", "Spin–orbit coupling is left out, which can move the gradients at and beside Pt. In our tests it moved some heavy elements' by next to nothing, and Bi's in Bi₂Se₃ by over half.", "The gradients are those of the magnetic state, whose order, uneven filling of the orbitals or slight distortion can give a site a gradient or an asymmetry that the structure's symmetry forbids. Where it makes a site's atoms differ, the largest is given. An NQR line leaves out the hyperfine field of that order, which would split it.", "The remaining notes are on the crystal's structure and ground state.", "r²SCAN can give a metal moments that are too large, or that the real one lacks, and can choose the wrong order."], "caution": "Some of these results are doubtful; see the notes after them.", "values": {"sites": {"Mn": {"Vzz_1e21_V_per_m2": -2.94, "asymmetry": 0.0, "Vzz_axis": "along c (towards a neighbouring N)", "isotope": "55Mn", "quadrupole_coupling_size_MHz": 23.5, "highest_NQR_line_MHz": 7.04}, "Fe": {"Vzz_1e21_V_per_m2": -5.18, "asymmetry": 0.54}, "Pt": {"Vzz_1e21_V_per_m2": null}, "N": {"Vzz_1e21_V_per_m2": 0.13, "asymmetry": 0.0, "isotope": "14N", "quadrupole_coupling_size_MHz": 0.065, "highest_NQR_line_MHz": 0.049}}}, "structure": {"cell": {"a": 3.845, "c": 3.991}, "sites": [["Mn", "1a", 0, 0, 0], ["Fe", "2e", 0, 0.5, 0.5], ["Pt", "1c", 0.5, 0.5, 0], ["N", "1b", 0, 0, 0.5]], "relaxed_in": "r²SCAN", "starting_structure": "a calculated one from the Alexandria database"}, "ground_state": {"method": "r²SCAN", "program": "dft", "energy_above_hull_meV_per_atom": 42, "magnetic_order": "ferromagnetic"}, "notes_on_the_results": {"notes": ["In 10²¹ V/m², Vzz comes out as +0.97 (asymmetry 0.00) at Pt. That isn't given as a value, since it's what is left of large parts that cancel, on which our codes have disagreed.", "By Löwdin's projections, Mn's d orbitals hold 5.58 electrons, and dxy + dx²−y² − (dxz + dyz)/2 − dz² is +0.12, with z along the axis of Vzz. These counts move charge from anions to cations, so they compare only between sites with like neighbours, and to about 0.03 electron. A positive imbalance makes Vzz more positive, but uneven p orbitals, which aren't counted, often outweigh it.", "At Fe and N, a coarser mesh of k-points may change the gradient by up to a quarter, or by 0.04 × 10²¹ V/m² where it is small."]}, "run_times": {"this_property": ["r²SCAN single point with electric field gradients (5 atoms, 6,300 k-points, spin-polarised): 64 s on 16 vCPUs (AMD EPYC).", "r²SCAN single point with electric field gradients (5 atoms, 3,136 k-points, spin-polarised): 80 s on 4 vCPUs (AMD EPYC).", "r²SCAN single point (5 atoms, 1,600 k-points, spin-polarised): 57 s on 4 vCPUs (AMD EPYC).", "Together these used 26 vCPU-minutes."]}}